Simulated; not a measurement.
{"formula": "Mg2TaVO6", "space_group": "R3", "property": "magnetocrystalline anisotropy and orbital moments", "method": {"name": "r²SCAN with spin–orbit coupling, in the projected form, by second variation", "program": "dft", "known_error": "Our tests hardly cover such a crystal, and so don't give its error. r²SCAN has no unique form for spins that can tilt. On 60 random magnets with small cells, in the DFT code but with older PAW data and coarser k-meshes, the spin–orbit part in its multicollinear form, which we trust less, differed from the projected form's by a median of 21%, and had the other sign for 6. In the projected form, second variation came within 10% of self-consistent runs for 56 of the 58 of those that had both."}, "notes": ["These values belong to the calculated collinear order, which may well not be the real one, and another order would have others.", "Spin–orbit coupling is added to the collinear state by second variation. In r²SCAN the spin moments within atomic spheres are V ±1.50 μB. This calculation leaves out the U, so its moments and gap differ from the ground state's. Without spin–orbit coupling, and on a rough k-mesh, the gap is about 1.0 eV.", "With so heavy an element, second variation can be a third off a self-consistent result.", "The anisotropy is for 0 K, and includes the dipolar energy. We haven't tested the orbital moments against measurements.", "The remaining notes are on the crystal's structure and ground state.", "In our tests on oxides, the gap in r²SCAN with a U missed measured ones by 0.5 eV on average, and was about as often too wide as too narrow.", "r²SCAN+U can choose the wrong magnetic order, or give one to a crystal that really has none."], "caution": "Some of these results are doubtful; see the notes after them.", "values": {"anisotropy_constant_MJ_per_m3": 0.043, "anisotropy_energy_meV_per_magnetic_atom": 0.029, "easy_axis": "[−0.02 1 0.01]", "hard_axis": "[−0.45 −0.29 1]", "direction_is_clear_of_the_known_error": false, "orbital_moments_μB": {"spins along [−0.02 1 0.01]": {"V": -0.039}, "spins along [1 0.51 0.05]": {"V": -0.04}}}, "structure": {"cell": {"a": 5.14, "c": 13.871}, "sites": [["Mg", "3a", 0, 0, 0], ["Mg", "3a", 0, 0, 0.4962], ["Ta", "3a", 0, 0, 0.207], ["V", "3a", 0, 0, 0.7078], ["O", "9b", 0.0398, 0.3482, 0.2744], ["O", "9b", 0.0426, 0.6855, 0.776]], "relaxed_in": "r²SCAN+U (U = 1 eV on V)", "starting_structure": "a calculated one from the Alexandria database"}, "ground_state": {"method": "r²SCAN+U", "program": "dft", "energy_above_hull_meV_per_atom": 32, "magnetic_order": "antiferromagnetic"}, "notes_on_the_results": {"notes": ["In the calculated order, spins are opposed in 2/3 of the V–V pairs at 5.14 Å and in 1/3 at 5.49 Å. The real crystal's pattern can be another.", "These values may be far off, even in sign, since it is an insulator whose V has 2 of one spin's d orbitals, and none of the other's, over 80% full.", "The easiest direction comes out as [−0.02 1 0.01]. Spins along [1 0.51 0.05] cost 0.0285 meV per magnetic atom more, and along [−0.45 −0.29 1], the hardest, 0.0933. The barrier between the first two is K = 0.043 MJ/m³. K is less than semilocal functionals usually miss by in an insulator, so which direction is easier isn't settled. The order has less symmetry than the crystal, and this is for the domain whose spins are reversed by the shortest step along [110] and kept by that along b.", "In meV per magnetic atom, the energy along [1 0.51 0.05] less that along [−0.02 1 0.01] is made of +0.0186 from spin–orbit coupling in second variation and +0.0099 from the dipolar fields between the atoms (without a sample's shape). Half the change in each element's spin–orbit energy is Mg −0.0001, Ta +0.0180, V +0.0008, O +0.0001. That splits what two elements cause together equally between them, and would add up to the first part if second order were exact.", "Orbital moments are means over a site's atoms, projected on orthogonalised (Löwdin) atomic orbitals, in second variation, and positive where parallel to the atom's spin.", "The dipolar part is summed over the spin density of the run without spin–orbit coupling. It leaves out each atom's field on itself, taking an atom to be all the points that lie nearest to it. With touching spheres as the atoms, it would be +0.0100 meV per magnetic atom, in place of +0.0099.", "In its projected form, r²SCAN sees the spin density only along the direction that is being tested, so a tilt of the spins away from that direction has no exchange field.", "The finest k-mesh has 640 points, with a smearing of 0.05 eV. The directions are compared by their free energies at that smearing. The PAW data and the cutoff, of 594 eV, are the defaults of the DFT code."]}, "run_times": {"this_property": ["r²SCAN single point, 2 runs (20 atoms, spin-polarised): 28 s (60 k-points) and 36 s (80 k-points) on 8 vCPUs (Intel Xeon).", "NumPy and SciPy, dipolar sum over the spin density: 6 s on 8 vCPUs (Intel Xeon).", "r²SCAN single point with force-theorem magnetic anisotropy, continued from the converged state, 2 runs (20 atoms, 80 k-points, spin-polarised): 1.9 min and 9.6 min (640-point k-mesh for the non-self-consistent bands) on 8 vCPUs (Intel Xeon).", "Together these used 1.7 vCPU-hours."]}}